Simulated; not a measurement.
{"material": "bilayer Ti₂PTe₂", "family": "van der Waals bilayers", "design": {"layer": "Ti2PTe2"}, "joint": "bilayer Ti₂PTe₂", "method": "Two layers in vacuum, at 0 K, with their atoms and lattice relaxed in r²SCAN+rVV10 (PAW, 500 eV, and 700 eV for the lattice). They are also pressed up to 1.2 Å closer and relaxed again, and the lower minimum is kept. Stiffnesses are those between the layers' centres of mass, with each plane of atoms free to move as a whole, and that for shear is the mean of two directions. The parted layers keep the joint's lattice. Where a crystal has two unlike gaps that alternate, only one is calculated. Band gaps are found on a k-mesh, where any spin–orbit shift is r²SCAN's, and any shift to HSE06 is interpolated from a mesh that may be coarser. Energies and forces have no spin–orbit coupling or dipole correction. No other stacking, magnetic order or charge-density wave is sought.", "check_against_measurements": {"summary": "Against the shear modes of few-layer graphene, hBN and 18 stacks of chalcogenides, measured by Raman scattering or pump and probe, the mean shear stiffness was 38% off in a change between two of them, and it met the check's bar only without Bi₂Te₃ (Zhao et al., 2014), which had been set aside beforehand. It was too low in every case, and by 26 to 62% in the tellurides, among them MnBi₂Te₄ (Bartram et al., 2022), the only magnet or ternary, and one crystal's softer direction was threefold off (Froehlicher et al., 2017). Against breathing modes the normal stiffness was too low in 17 of 20 crystals, and most of its error is from Bi₂Te₃ and MnBi₂Te₄, whose measurements others contradict. The gap was 0.15 Å wider on average than 26 bulk crystals' (Crystallography Open Database), or 0.08 Å without the four whose outermost atoms are pnictogens. The work of separation missed its bar, and at 0.19 J/m² off in a change did no better than predicting none.", "properties": {"shear stiffness": {"bar": "met", "least_change_taken_as_resolved": "40%"}, "normal stiffness": {"bar": "missed, with an error in a change of 76% on all 20 crystals, against a bar of 28%, and 104% for predicting no change", "least_change_taken_as_resolved": "80%"}, "gap between the layers": {"bar": "missed, with an error in a change of 0.33 Å, against a bar of 0.15, and 0.64 for predicting no change", "least_change_taken_as_resolved": "0.35 Å"}}, "failed": {"work of separation": "an error in a change of 0.19 J/m², against a bar of 0.10 and 0.19 for predicting no change"}}, "start": "The layers began as they lie in a library's structure of the crystal, which a learned potential had relaxed. The library doesn't list that structure as measured. Their gap began at 3.67 Å. Once relaxed, they were pressed 1.2 Å closer and relaxed again, which led to the same energy, within 0.002 J/m².", "spins": "The calculation has no spin polarisation.", "k_mesh": [17, 17], "values": {"normal_stiffness_GPa_per_nm": 47.8, "breathing_mode_per_cm": 22.0, "breathing_mode_share_of_rigid_motion": 1.0, "shear_stiffness_GPa_per_nm": 15.6, "shear_modes_per_cm": [12.6, 12.6], "gap_between_outermost_nuclei_angstrom": 3.43, "nearest_atoms": "Te–Te", "nearest_distance_angstrom": 4.02, "work_of_separation_J_per_m2": 0.361, "rigid_pull_angstrom_and_J_per_m2": [[-0.3665, 0.0466], [-0.1865, 0.0105], [-0.0065, 0.0], [0.1735, 0.0068], [0.3535, 0.0245], [0.5335, 0.0483], [0.7135, 0.075], [0.8935, 0.1023], [1.0735, 0.1286]], "one_layer_as_it_lies_in_the_joint": {"method": "r²SCAN+rVV10 without spin–orbit coupling", "band_gap_eV": 0}, "bilayer": {"method": "r²SCAN+rVV10 without spin–orbit coupling", "band_gap_eV": 0}}, "structure_before_relaxing": {"lattice_angstrom": [[3.6504, 0.0, 0.0], [-1.8252, 3.1613, 0.0], [0.0, 0.0, 30.24]], "symbols": ["Ti", "Ti", "Te", "P", "Te", "Ti", "Ti", "Te", "P", "Te"], "positions_angstrom": [[0.0, 0.0, 8.82], [1.825, 1.054, 11.475], [1.825, 1.054, 7.013], [0.0, 2.108, 10.148], [0.0, 0.0, 13.283], [1.825, 1.054, 18.765], [0.0, 2.108, 21.42], [0.0, 2.108, 16.957], [0.0, 0.0, 20.092], [1.825, 1.054, 23.227]], "layer": [0, 0, 0, 0, 0, 1, 1, 1, 1, 1]}, "structure": {"lattice_angstrom": [[3.6336, 0.0, 0.0], [-1.8168, 3.1468, 0.0], [0.0, 0.0, 30.24]], "symbols": ["Ti", "Ti", "Te", "P", "Te", "Ti", "Ti", "Te", "P", "Te"], "positions_angstrom": [[0.0, 0.0, 8.955], [1.817, 1.049, 11.602], [1.817, 1.049, 7.14], [0.0, 2.098, 10.276], [0.0, 0.0, 13.408], [1.817, 1.049, 18.644], [0.0, 2.098, 21.292], [0.0, 2.098, 16.838], [0.0, 0.0, 19.97], [1.817, 1.049, 23.106]], "layer": [0, 0, 0, 0, 0, 1, 1, 1, 1, 1]}, "run_times": ["r²SCAN+rVV10 relaxation of the lattice in the DFT code, 2 runs (10 atoms): 67 to 165 s each on 16 vCPUs (AMD EPYC, Intel Xeon).", "r²SCAN+rVV10 relaxation (10 atoms): 10 s on 16 vCPUs (AMD EPYC).", "r²SCAN+rVV10 relaxation, 2 runs (5 atoms): 65 to 66 s each on 4 vCPUs (AMD EPYC).", "r²SCAN+rVV10 single points, 6 runs (10 atoms): 83 to 1,299 s each on 16 vCPUs (AMD EPYC, Intel Xeon).", "r²SCAN+rVV10 band edges, 2 runs (5 to 10 atoms): 4 to 19 s each on 16 vCPUs (AMD EPYC, Intel Xeon)."]}